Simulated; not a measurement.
{"formula": "CaMgZn", "space_group": "Cmcm", "property": "Bader charges", "method": {"name": "r²SCAN, with Bader's analysis of the density", "program": "our DFT code", "known_error": "In our tests on over 100 crystals, our DFT code's and VASP's mean charges of an element differed by 0.01 e in the median, and by about 0.3 e at most, in perchlorates, where our DFT code's match a calculation with all the electrons."}, "notes": ["A Bader charge is not an oxidation state: in a salt it's usually smaller, and in an alloy it also counts how the atoms share the space.", "Our own script averages the atoms' charges, and gives any maximum of the density on a bond between two like atoms of a non-metal or metalloid to those atoms.", "Electrons between the atoms, as in an electride, count as an atom's unless the density has a maximum there."], "values": {"mean_charges_e": {"Ca": 1.3, "Mg": 0.97, "Zn": -2.28}, "mean_basin_volumes_Å3": {"Ca": 16.6, "Mg": 14.0, "Zn": 42.9}}, "structure": {"cell": {"a": 4.533, "b": 10.941, "c": 5.933}, "sites": [["Ca", "4c", 0, 0.2942, 0.25], ["Mg", "4a", 0, 0, 0], ["Zn", "4c", 0, 0.5867, 0.25]], "relaxed_in": "r²SCAN", "starting_structure": "a calculated one from the Alexandria database"}, "ground_state": {"method": "r²SCAN", "program": "our DFT code", "energy_above_hull_meV_per_atom": 32, "magnetic_order": "none"}, "notes_on_the_results": {"notes": ["The remaining notes are on the crystal's structure and ground state.", "Another structure of this formula, one from Alexandria in space group Pnma, lies 14 meV per atom below the crystal."]}, "run_times": {"this_property": ["Our DFT code, r²SCAN single point with Bader charges (6 atoms, 672 k-points): 20 s on 4 vCPUs (Intel Xeon)."]}}